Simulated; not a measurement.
{"formula": "Mn6Ni16P7", "space_group": "Fm-3m", "property": "vacancy", "of": {"defect": "Mn vacancy", "ends_as": "Ni on Mn's site beside a vacancy of Ni", "charge": 0}, "method": {"name": "r²SCAN supercell, relaxed in a fixed cell", "program": "dft", "known_error": "In 25 pure metals the vacancy's energy was 0.3 eV from the measured one on average and up to 1.1 eV off; no alloy or metallic compound was checked, and of magnetic compounds only two oxides, whose O vacancies were 0.3 and 0.9 eV too high."}, "notes": ["It is in an antiferromagnetic supercell of 116 atoms that repeats every 10.9 Å.", "In the compound the chemical potential of Mn is at most its element's, and wherever it is lower, the vacancy costs less by as much.", "The remaining notes are on the crystal's structure and ground state.", "r²SCAN can give a metal moments that are too large, or that the real one lacks, and can choose the wrong order."], "caution": "The crystal's structure or ground state is in some doubt; see the notes after the results.", "structure": {"cell": {"a": 10.914}, "sites": [["Mn", "24e", 0.3084, 0, 0], ["Ni", "32f", 0.1169, 0.1169, 0.1169], ["Ni", "32f", 0.3353, 0.3353, 0.3353], ["P", "4a", 0, 0, 0], ["P", "24d", 0, 0.25, 0.25]], "relaxed_in": "r²SCAN", "starting_structure": "a measured one from the Crystallography Open Database"}, "values": {"formation_energy_with_its_atom_put_in_its_element_eV": 1.54, "the_same_with_no_atom_moved_eV": 1.63, "element_as": "antiferromagnetic δ-Mn (space group Im-3m, lower in r²SCAN than its usual form)", "change_of_net_moment_muB": 4.1}, "ground_state": {"method": "r²SCAN", "program": "dft", "energy_above_hull_meV_per_atom": 0, "magnetic_order": "antiferromagnetic"}, "notes_on_the_results": {"notes": ["A magnetic order or a slight distortion makes its Mn atoms unlike, and this is the cheapest that was calculated.", "Relaxing moves the nearest atoms: 8 Ni by between 2.19 Å inwards and 0.02 Å outwards; 4 P by up to 0.14 Å inwards; 4 Mn by 0.05 Å inwards on average. One Ni atom moves into the empty site and leaves its own, so the defect is an antisite beside a vacancy of Ni. The distances that shorten by 0.4 Å or more, to under 3.6 Å, are 2 Ni–Ni from 3.59 to 2.55 Å, 1 Mn–Ni from 4.58 to 2.98 Å, 1 Ni–Ni from 5.08 to 2.83 Å, 2 Ni–Ni from 3.93 to 2.85 Å, 1 Mn–Ni from 4.68 to 3.06 Å, 1 Ni–Ni from 4.96 to 3.10 Å and 3 more, which may include new bonds.", "A learned potential (PET-OMat) gave DFT its first guesses. It also pushed the atoms around this vacancy to look for other minima, and the lowest that it reached in that way led DFT to the form that counts. Such a search can miss a still lower one. Also relaxed: another Mn from a pushed guess, 0.02 eV higher (its largest move is Ni's 2.26 Å and its shortest new contact is Ni–Ni at 2.55 Å); Mn from its first guess, 0.03 eV higher (its largest move is P's 0.06 Å); another Mn from its first guess, 0.09 eV higher (its largest move is P's 0.06 Å).", "The remaining notes are on the crystal's structure and ground state.", "In its magnetic order, a distortion strains the crystal by up to 0.3% and shifts atoms by up to 0.08 Å, which is averaged out in the structure that is given."]}, "run_times": {"this_property": ["Choice of a supercell: 2 s on 16 vCPUs (AMD EPYC).", "The learned potential PET-OMat, relaxations of a supercell with a vacancy (115 atoms, 2 defect positions): 80 s on 16 vCPUs (AMD EPYC).", "r²SCAN relaxation in a fixed cell, 5 runs (16 k-points, spin-polarised): from 1.9 min (115 atoms, 4 steps) to 5.8 min (115 atoms, 5 steps) on 16 vCPUs (AMD EPYC), summing to 22 min.", "r²SCAN single point, 6 runs (spin-polarised): from 35 s (58 atoms, 32 k-points) to 14 min (115 atoms, 147 k-points) on 16 vCPUs (AMD EPYC), summing to 33 min.", "r²SCAN single point, 2 runs (115 atoms, 147 k-points, spin-polarised): 13 to 20 min each on 32 vCPUs.", "Together these used 32 vCPU-hours.", "Its runs, timed or not, include those on the perfect crystal, but not any shared ones behind its element's energy."]}}